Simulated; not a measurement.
{"formula": "C26H32N2O8", "space_group": "P-1", "property": "refractive index and optical absorption", "method": {"name": "r²SCAN+rVV10 by independent particles, moved to HSE06's gap, without excitons, local fields, phonons or spin–orbit coupling", "program": "dft", "known_error": "In our tests on three crystals of molecules or rare-gas atoms the refractive index was 6 to 9% too high, partly because their relaxed cells are denser than the measured ones."}, "notes": ["Local fields, which are strong in a molecule or a molecular ion, would lower the index most along its bonds, and can halve the birefringence, though they hardly changed a carbonate's.", "The onsets rest on HSE06's gap, which is too narrow in such crystals, and leave out excitons, which lower a real edge and so take back much of that error, or reverse it. In our two tests, that gap lay 0.3 and 0.4 eV above the measured edge of absorption.", "Coordinates of k are in the reciprocal axes of the conventional cell.", "The remaining notes are on the crystal's structure and ground state.", "In a crystal of molecules, the gap in r²SCAN+rVV10 was typically 35 to 45% narrower than by G₀W₀ in our tests."], "values": {"refractive_index_at_long_wavelengths": 1.68, "electronic_permittivity": 2.81, "refractive_index_at_589_nm": 1.7, "refractive_index_at_589_nm_by_polarisation": {"at 36° from b": 1.62, "at 32° from a": 1.69, "at 51° from c": 1.79}, "birefringence_at_long_wavelengths": 0.151, "birefringence_at_589_nm": 0.172, "abbe_number": 36, "onset_of_direct_absorption_at_1_per_μm_eV": 4.48, "onset_above_band_gap_eV": 0.22, "onset_of_direct_absorption_at_10_per_μm_eV": 4.71, "direct_absorption_at_589_nm_per_μm": 0, "efficiency_of_an_ideal_solar_cell_0.5_μm_thick_by_direct_absorption_percent": 0.0}, "structure": {"cell": {"a": 5.894, "b": 9.002, "c": 11.298, "alpha": 102.04, "beta": 97.31, "gamma": 98.38}, "sites": [["C", "2i", 0.0297, 0.2441, 0.4651], ["C", "2i", 0.0652, 0.888, 0.6494], ["C", "2i", 0.1039, 0.381, 0.9547], ["C", "2i", 0.107, 0.5985, 0.1063], ["C", "2i", 0.1168, 0.7895, 0.7479], ["C", "2i", 0.1955, 0.6879, 0.5406], ["C", "2i", 0.1995, 0.6496, 0.6689], ["C", "2i", 0.2195, 0.2508, 0.904], ["C", "2i", 0.227, 0.7081, 0.2227], ["C", "2i", 0.2887, 0.8779, 0.8587], ["C", "2i", 0.2952, 0.9504, 0.6169], ["C", "2i", 0.3737, 0.8313, 0.5535], ["C", "2i", 0.4201, 0.606, 0.7226], ["H", "2i", 0.0456, 0.2492, 0.2221], ["H", "2i", 0.0489, 0.0303, 0.3236], ["H", "2i", 0.065, 0.1983, 0.5466], ["H", "2i", 0.0648, 0.5489, 0.6615], ["H", "2i", 0.1078, 0.7281, 0.2886], ["H", "2i", 0.1038, 0.141, 0.8937], ["H", "2i", 0.182, 0.3218, 0.4545], ["H", "2i", 0.2086, 0.5892, 0.4692], ["H", "2i", 0.2596, 0.2583, 0.8133], ["H", "2i", 0.2925, 0.8207, 0.2056], ["H", "2i", 0.3216, 0.9682, 0.0298], ["H", "2i", 0.3705, 0.6632, 0.2651], ["H", "2i", 0.3802, 0.2517, 0.9638], ["H", "2i", 0.3891, 0.0672, 0.6511], ["H", "2i", 0.4376, 0.4462, 0.1297], ["H", "2i", 0.4574, 0.1673, 0.4742], ["O", "2i", 0.1997, 0.9013, 0.9609], ["O", "2i", 0.4159, 0.413, 0.3308], ["O", "2i", 0.4084, 0.5815, 0.8335], ["O", "2i", 0.4934, 0.9272, 0.8552], ["N", "2i", 0.2056, 0.4798, 0.0597]], "relaxed_in": "r²SCAN+rVV10", "starting_structure": "a measured one from the Crystallography Open Database"}, "ground_state": {"method": "r²SCAN+rVV10", "program": "dft", "energy_above_hull_meV_per_atom": 170, "magnetic_order": "none"}, "notes_on_the_results": {"notes": ["Every transition is moved up by 0.96 eV, which makes the least direct gap 4.26 eV, as in HSE06. That is also its band gap, to within 0.02 eV.", "The transition across r²SCAN+rVV10's least direct gap, at the zone-boundary point k = (0.5, 0, 0), is forbidden or nearly so: its Kane energy 2|p|²/m is under 0.01 eV. The first transition at that point whose mean Kane energy is 1 eV or more lies 1.59 eV higher.", "Some polarisation reaches 1 per μm at 4.30 eV, and at 5.75 eV all of them do, a spread of 1.45 eV. The first polarisation lies at 48° from c and the last at 29° from b, 67° apart. In between, the strongest absorption falls back to 0.29 per μm, at 5.24 eV.", "Up to 11 eV, the mean ε₂, smoothed by 0.1 eV, has 6 peaks, of which the lowest in energy and the most prominent are 1.7 at 4.9 eV, 1.5 at 5.8 eV, 1.3 at 6.3 eV and 3.2 at 8.0 eV.", "The remaining notes are on the crystal's structure and ground state.", "Its volume ends 9% smaller than in the measured structure from which it began. The calculation leaves out thermal and zero-point expansion."]}, "run_times": {"this_property": ["HSE06 single point with band energies (68 atoms, 12 k-points, bands at 5 k-points): 29 s on 32 vCPUs (Intel Xeon).", "r²SCAN+rVV10 single point with independent-particle optics (68 atoms, 36 k-points, 18-point k-mesh for the optics, 246 bands, k·p interpolation between the k-points): 46 s on 16 vCPUs (Intel Xeon).", "r²SCAN+rVV10 single point with independent-particle optics (68 atoms, 36 k-points, 1 k-point for the optics, 91 empty bands): 23 s on 16 vCPUs (AMD EPYC).", "Together these used 34 vCPU-minutes."]}}